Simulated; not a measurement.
{"formula": "Ca2RhIn8", "space_group": "P4/mmm", "property": "electric field gradients and quadrupole couplings", "method": {"name": "r²SCAN", "program": "dft", "known_error": "In our tests on 74 crystals, 83 quadrupole couplings of various elements lay typically 10% from the measured ones, and within 25% four times in five, though small ones can be far off."}, "notes": ["The gradients are for atoms at rest. Vzz is the tensor's principal value of largest size. A coupling is the size of eQVzz/h, for the isotope's tabulated quadrupole moment Q (Stone, IAEA, INDC(NDS)-0833, 2021). A site's number counts its element's sites in the structure's order.", "Spin–orbit coupling is left out, which can move the gradients at and beside In. In our tests it moved some heavy elements' by next to nothing, and Bi's in Bi₂Se₃ by over half."], "caution": "Some of these results are doubtful; see the notes after them.", "values": {"sites": {"Ca": {"Vzz_1e21_V_per_m2": 0.15, "asymmetry": 0.0, "isotope": "43Ca", "quadrupole_coupling_size_MHz": 0.151, "highest_NQR_line_MHz": 0.032}, "Rh": {"Vzz_1e21_V_per_m2": -0.7, "asymmetry": 0.0}, "In1": {"Vzz_1e21_V_per_m2": 6.01, "asymmetry": 0.43, "Vzz_axis": "at right angles to c", "isotope": "115In", "quadrupole_coupling_size_MHz": 112, "highest_NQR_line_MHz": 18.4}, "In2": {"Vzz_1e21_V_per_m2": 5.29, "asymmetry": 0.0, "Vzz_axis": "along c", "isotope": "115In", "quadrupole_coupling_size_MHz": 98.7, "highest_NQR_line_MHz": 16.5}, "In3": {"Vzz_1e21_V_per_m2": 17.5, "asymmetry": 0.54, "Vzz_axis": "at right angles to c", "isotope": "115In", "quadrupole_coupling_size_MHz": 327, "highest_NQR_line_MHz": 53.1}}}, "structure": {"cell": {"a": 4.656, "c": 12.226}, "sites": [["Ca", "2g", 0, 0, 0.307], ["Rh", "1a", 0, 0, 0], ["In", "2e", 0, 0.5, 0.5], ["In", "2h", 0.5, 0.5, 0.306], ["In", "4i", 0, 0.5, 0.1214]], "relaxed_in": "r²SCAN", "starting_structure": "a calculated one, made by putting other elements into a structure from the Materials Project or the Crystallography Open Database and relaxing it with the learned potential PET-OMat"}, "ground_state": {"method": "r²SCAN", "program": "dft", "energy_above_hull_meV_per_atom": 19, "magnetic_order": "none"}, "notes_on_the_results": {"notes": ["By Löwdin's projections, In1's p orbital along the axis of Vzz holds 0.57 electrons, and the two across it 0.70 each on average; In2's p orbital along the axis of Vzz holds 0.62 electrons, and the two across it 0.72 each on average; In3's p orbital along the axis of Vzz holds 0.51 electrons, and the two across it 0.73 each on average. These counts move charge from anions to cations, so they compare only between sites with like neighbours, and to about 0.03 electron. In our tests such counts followed large changes of a gradient, but not always those of about 10%.", "At Ca and Rh, a coarser mesh of k-points may change the gradient by up to a quarter, or by 0.04 × 10²¹ V/m² where it is small."]}, "run_times": {"this_property": ["r²SCAN single point with electric field gradients (11 atoms, 726 k-points): 10 s on 16 vCPUs (AMD EPYC).", "r²SCAN single point with electric field gradients (11 atoms, 324 k-points): 22 s on 4 vCPUs (AMD EPYC).", "r²SCAN single point (11 atoms, 324 k-points): 27 s on 4 vCPUs (AMD EPYC).", "Together these used 5.9 vCPU-minutes."]}}